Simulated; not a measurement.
{"formula": "C2H6Cl4STe", "space_group": "P2_1/c", "property": "effective masses", "method": {"name": "r²SCAN+rVV10 without spin–orbit coupling or phonons, as the bare bands' conductivity masses, averaged over each edge's carriers at 300 K", "program": "The DFT code and BoltzTraP2 26.3.1"}, "notes": ["A carrier's mass is the harmonic mean over directions.", "The distance to the next band is the least at one k-point, among the states within 0.1 eV of the edge.", "Spin–orbit coupling on its heavy atoms can change the masses markedly.", "Coordinates of k are in the reciprocal axes of the conventional cell.", "The remaining notes are on the crystal's structure and ground state.", "In a crystal of molecules, the gap in r²SCAN+rVV10 was typically 35 to 45% narrower than by G₀W₀ in our tests.", "With spin–orbit coupling a gap in r²SCAN+rVV10 is usually too narrow, so it needn't be nearer the real one than the gap without."], "caution": "Some of these results are doubtful; see the notes after them.", "structure": {"cell": {"a": 7.213, "b": 12.94, "c": 10.796, "beta": 115.56}, "sites": [["C", "4e", 0.1175, 0.1825, 0.0275], ["C", "4e", 0.1646, 0.1408, 0.2916], ["H", "4e", 0.0242, 0.7226, 0.4893], ["H", "4e", 0.0131, 0.1729, 0.2683], ["H", "4e", 0.1061, 0.1506, 0.931], ["H", "4e", 0.2048, 0.0832, 0.3727], ["H", "4e", 0.2485, 0.2345, 0.0727], ["H", "4e", 0.2803, 0.2014, 0.3206], ["Te", "4e", 0.459, 0.5014, 0.2961], ["S", "4e", 0.1445, 0.0752, 0.1395], ["Cl", "4e", 0.1163, 0.0801, 0.7027], ["Cl", "4e", 0.3308, 0.6341, 0.1279], ["Cl", "4e", 0.3904, 0.6357, 0.4781], ["Cl", "4e", 0.44, 0.6121, 0.8387]], "relaxed_in": "r²SCAN+rVV10", "starting_structure": "a measured one from the Crystallography Open Database"}, "values": {"electron_mass_mₑ": 1.0, "electron_masses_by_direction_mₑ": {"along c": 0.49, "along b": 1.2, "normal to the bc plane": 7.5}, "electron_density_of_states_mass_mₑ": 1.5, "effective_density_of_conduction_states_at_300_K_per_cm3": 4.7e+19, "conduction_bottom_at": "Γ", "distance_to_the_next_conduction_band_eV": 0.06, "hole_mass_mₑ": 5.7, "hole_masses_by_direction_mₑ": {"at 2° from c": 4.1, "along b": 4.5, "at 2° from the normal to the bc plane": 16}, "hole_density_of_states_mass_mₑ": 7.0, "effective_density_of_valence_states_at_300_K_per_cm3": 4.7e+20, "valence_top_at": "near k = (0.22, 0, 0.26)", "distance_to_the_next_valence_band_eV": 0.0}, "ground_state": {"method": "r²SCAN+rVV10", "program": "dft", "energy_above_hull_meV_per_atom": 0, "magnetic_order": "none"}, "notes_on_the_results": {"on_the_method": {"known_error": "We have no test on crystals of molecules or on bands as narrow as its holes', whose masses depend strongly on the functional, and whose real carriers often hop as small polarons."}}, "run_times": {"this_property": ["r²SCAN+rVV10 single point with band energies, 7 runs (56 atoms, 12 k-points): from 17 s (bands at 14 k-points) to 2.7 min (bands at 320 k-points) on 16 vCPUs (Intel Xeon), summing to 7.8 min.", "BoltzTraP2, band interpolation and Boltzmann transport (56 atoms, 9 bands, 424 irreducible k-points): 9 s on 4 vCPUs (AMD EPYC).", "Together these used 2.1 vCPU-hours."]}}